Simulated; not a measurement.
{"material": "LaGaO₃/SrHf₀.₂₅Ge₀.₇₅O₃ on SrHf₀.₂₅Ge₀.₇₅O₃(001)", "family": "junctions of perovskite oxides", "design": {"substrate": "SrHf0.25Ge0.75O3", "face": "001", "first": "LaGaO3", "second": "SrHf0.25Ge0.75O3"}, "junction": "LaGaO₃/SrHf₀.₂₅Ge₀.₇₅O₃ on SrHf₀.₂₅Ge₀.₇₅O₃(001)", "structure": "perovskite", "substrate": "SrHf₀.₂₅Ge₀.₇₅O₃", "face": "(001)", "method": {"program": "dft", "version": "0.2.0 for most permittivities and relaxations of superlattices", "settings": "PAW at 520 eV. Each layer is relaxed in r²SCAN as a strained bulk crystal. Its band edges are those of a dielectric-dependent hybrid, which is PBE0 with its share of exact exchange set once to the inverse of the layer's electronic permittivity in r²SCAN. r²SCAN adds the shifts from a finer k-mesh and from spin–orbit coupling. The potentials at the atoms of an r²SCAN superlattice line up the two layers, whose middles are held while the interfaces relax, and the barriers are the mean of its two interfaces'."}, "check_against_measurements": {"summary": "The barrier for holes was compared with five measured junctions (Schafranek et al., 2011; Treske et al., 2015; Baniecki et al., 2017; Kim et al., 2019; Hoffmann et al., 2026), which are too few for a verdict. Two of the five are photoemission values that their authors think 0.3 and 0.4 eV too small, and two more junctions were left out since laboratories disagree. Its mean error was 0.58 eV in a value, more than the measured values' mean size of 0.34 eV, and 0.43 eV in a change between two junctions, which beats predicting no change (0.73 eV) only through one of the five. Two barriers calculated as 1.1 eV were measured as 0.16 and 0.30 eV, and one calculated as −0.54 eV as 0.15 eV. HSE06, which hadn't been chosen beforehand, did better on the same five, with 0.37 eV in a value and 0.16 eV in a change. The barrier for electrons did worse than predicting no change, with a mean error of 1.2 eV on six junctions, whose values were derived from valence offsets and gaps, or from tunnelling fits that their authors call underestimates (Kim et al., 2017 and 2019; Cho et al., 2021). Alloys and the gaps are unchecked.", "properties": {"barrier for holes": {"bar": "missed, with too few cases, an error in a change of 0.43 eV, against a bar of 0.35 and 0.73 for predicting no change, and an error in a value of 0.58 eV, against a bar of 0.17", "least_change_taken_as_resolved": "0.75 eV"}}, "failed": {"barrier for electrons": "an error in a change of 0.83 eV, against a bar of 0.13 and 0.27 for predicting no change"}}, "warnings": "An alloy is one small ordered cell, the interfaces are undoped, and the atoms don't vibrate. Whether a layer could be grown, or would relax its strain, separate or take another structure, is untested. Each bulk layer keeps a centre of inversion, so a ferroelectric is calculated unpolarised. The superlattice's free planes can polarise. In five junctions with a titanate, barring their moves in the plane changed the r²SCAN line-up by up to 0.05 eV. Relaxed in the DFT code's r²SCAN, eleven alloys' lattice constants lay from 0.1% below to 0.8% above the interpolated ones, so an alloy's strains can be out by that much. Two B cations in equal amounts are in rock-salt order, whose gap may be far from a random alloy's. The layers share an AO plane at one interface and a BO₂ plane at the other, and the barriers are the mean of the two. Those planes leave no charge even where the cations' valences differ, so any electron gas is left out.", "definitions": "The barrier for electrons is the second layer's conduction edge less the first's, and that for holes is the first's valence edge less the second's. Of the four methods, the last is the result, and the only one that the check against measurements speaks of. The substrate only sets the lattice in the plane. Strain is positive under tension, against a lattice that in an alloy is interpolated linearly between calculated ones.", "barriers_from_the_first_layer_into_the_second_eV": {"r²SCAN": {"electrons": -1.337, "holes": -0.228}, "HSE06": {"electrons": -1.351, "holes": -0.173}, "dielectric-dependent hybrid": {"electrons": -1.236, "holes": 0.0}, "that hybrid with spin–orbit coupling": {"electrons": -1.238, "holes": -0.003}}, "calculated_alignment": "between straddling and staggered, as one barrier is under 0.1 eV", "layers": [{"material": "LaGaO₃", "is_an_ordered_model_of_an_alloy": false, "strains_along_the_cell_vectors_in_the_plane_percent": [-0.56, -0.56], "principal_strains_in_the_plane_percent": [-0.56, -0.56], "strain_along_the_growth_percent": 0.53, "mean_bonds_A": {"Ga–O": 1.976}, "mean_B_O_B_angles_degrees": {"in the plane": 159.7, "across the plane": 158.6}, "electronic_permittivity_r2scan": 4.63, "share_of_exact_exchange": 0.216, "orbitals_of_the_edges_r2scan": {"valence": {"O 2p": 0.93, "La 5p": 0.014, "La 5d": 0.043, "La 4f": 0.008}, "conduction": {"O 2s": 0.255, "O 2p": 0.091, "Ga 4s": 0.517, "La 5s": 0.014, "La 6s": 0.074, "La 5d": 0.039, "La 4f": 0.009}}, "gap_eV": {"r²SCAN": 4.499, "HSE06": 5.535, "dielectric-dependent hybrid": 5.922, "that hybrid with spin–orbit coupling": 5.922}, "structure_before_relaxing_A": {"symbols": ["O", "O", "O", "O", "O", "O", "O", "O", "O", "O", "O", "O", "Ga", "Ga", "Ga", "Ga", "La", "La", "La", "La"], "cell": [[5.478, 0.0, 0.0], [0.0, 5.478, 0.0], [0.0, 0.0, 7.81642]], "positions": [[1.23255, 1.50645, -0.195433], [3.97155, 1.23255, 0.195433], [1.50645, 4.24545, -0.195433], [4.24545, 3.97155, 0.195433], [0.273868, 0.0, 1.954105], [2.465132, 2.739, 1.954105], [1.23255, 1.50645, 4.103643], [3.97155, 1.23255, 3.712777], [1.50645, 4.24545, 4.103643], [4.24545, 3.97155, 3.712777], [-0.273868, 0.0, 5.862315], [3.012868, 2.739, 5.862315], [0.0, 0.0, 0.0], [2.739, 2.739, 0.0], [0.0, 0.0, 3.90821], [2.739, 2.739, 3.90821], [2.739, 0.0, 1.954105], [0.0, 2.739, 1.954105], [2.739, 0.0, 5.862315], [0.0, 2.739, 5.862315]]}, "structure_after_relaxing_A": {"symbols": ["O", "O", "O", "O", "O", "O", "O", "O", "O", "O", "O", "O", "Ga", "Ga", "Ga", "Ga", "La", "La", "La", "La"], "cell": [[5.478, 0.0, 0.0], [0.0, 5.478, 0.0], [0.0, 0.0, 7.83109]], "positions": [[1.230478, 1.511492, 7.547656], [3.969478, 1.227508, 0.283434], [1.508522, 4.250492, 7.547656], [4.247522, 3.966508, 0.283434], [0.367617, 0.044444, 1.957772], [2.371383, 2.783444, 1.957772], [1.230478, 1.511492, 4.198979], [3.969478, 1.227508, 3.632111], [1.508522, 4.250492, 4.198979], [4.247522, 3.966508, 3.632111], [5.110383, -0.044444, 5.873317], [3.106617, 2.694556, 5.873317], [-0.0, -0.0, -0.0], [2.739, 2.739, -0.0], [0.0, -0.0, 3.915545], [2.739, 2.739, 3.915545], [2.770309, -0.115633, 1.957772], [-0.031309, 2.623367, 1.957772], [2.707691, 0.115633, 5.873317], [0.031309, 2.854633, 5.873317]]}}, {"material": "SrHf₀.₂₅Ge₀.₇₅O₃", "is_an_ordered_model_of_an_alloy": true, "strains_along_the_cell_vectors_in_the_plane_percent": [0.0, 0.0], "principal_strains_in_the_plane_percent": [0.0, 0.0], "strain_along_the_growth_percent": 0.55, "mean_bonds_A": {"Hf–O": 2.044, "Ge–O": 1.911}, "mean_B_O_B_angles_degrees": {"in the plane": 172.6, "across the plane": 179.9}, "electronic_permittivity_r2scan": 4.09, "share_of_exact_exchange": 0.244, "orbitals_of_the_edges_r2scan": {"valence": {"O 2p": 0.999}, "conduction": {"O 2s": 0.197, "O 2p": 0.203, "Hf 6s": 0.041, "Hf 5d": 0.007, "Ge 4s": 0.532, "Sr 5s": 0.014}}, "gap_eV": {"r²SCAN": 2.934, "HSE06": 4.011, "dielectric-dependent hybrid": 4.686, "that hybrid with spin–orbit coupling": 4.681}, "structure_before_relaxing_A": {"symbols": ["O", "O", "O", "O", "O", "O", "O", "O", "O", "O", "O", "O", "Hf", "Ge", "Ge", "Ge", "Sr", "Sr", "Sr", "Sr"], "cell": [[5.478, 0.0, 0.0], [0.0, 5.478, 0.0], [0.0, 0.0, 7.748]], "positions": [[1.23255, 1.50645, -0.193677], [3.97155, 1.23255, 0.193677], [1.50645, 4.24545, -0.193677], [4.24545, 3.97155, 0.193677], [0.273933, 0.0, 1.937], [2.465067, 2.739, 1.937], [1.23255, 1.50645, 4.067677], [3.97155, 1.23255, 3.680323], [1.50645, 4.24545, 4.067677], [4.24545, 3.97155, 3.680323], [-0.273933, 0.0, 5.811], [3.012933, 2.739, 5.811], [0.0, 0.0, 0.0], [2.739, 2.739, 0.0], [0.0, 0.0, 3.874], [2.739, 2.739, 3.874], [2.739, 0.0, 1.937], [0.0, 2.739, 1.937], [2.739, 0.0, 5.811], [0.0, 2.739, 5.811]]}, "structure_after_relaxing_A": {"symbols": ["O", "O", "O", "O", "O", "O", "O", "O", "O", "O", "O", "O", "Hf", "Ge", "Ge", "Ge", "Sr", "Sr", "Sr", "Sr"], "cell": [[5.478, 0.0, 0.0], [0.0, 5.478, 0.0], [-9.1e-05, -0.000186, 7.790945]], "positions": [[1.290189, 1.580303, 7.790212], [3.897526, 1.290297, 0.000775], [1.580383, 4.187517, 7.790169], [4.18772, 3.897511, 0.000733], [0.000989, -8.1e-05, 2.052197], [2.737707, 2.739038, 2.003434], [1.401149, 1.337931, 3.89629], [4.13991, 1.40108, 3.894569], [1.337999, 4.076733, 3.896376], [4.076759, 4.139882, 3.894655], [5.476919, -0.000105, 5.738748], [2.740202, 2.738776, 5.78751], [-0.0, -0.0, 0.0], [2.739, 2.739, 0.0], [-4.6e-05, -9.3e-05, 3.895472], [2.738954, 2.738907, 3.895472], [2.738937, -0.000118, 2.037014], [5.5e-05, 2.738911, 2.037035], [2.738972, -6.8e-05, 5.753931], [-0.000147, 2.738903, 5.753909]]}}], "superlattice": {"thicknesses_A": {"LaGaO₃": 21.5, "SrHf₀.₂₅Ge₀.₇₅O₃": 25.3}, "atoms_held": [1, 3, 6, 8, 11, 14, 17, 20, 23, 26, 29, 31, 34, 36, 39, 42, 45, 48, 51, 53, 56, 59, 63, 66, 70, 73, 76, 79, 82, 85, 89, 92, 95, 98, 102, 105, 108, 111, 115, 118], "structure_before_relaxing_A": {"symbols": ["O", "O", "O", "O", "O", "O", "O", "O", "O", "O", "O", "O", "O", "O", "O", "O", "O", "O", "O", "O", "O", "O", "O", "O", "O", "O", "O", "O", "O", "O", "O", "O", "O", "Ga", "Ga", "Ga", "Ga", "Ga", "Ga", "Ga", "Ga", "Ga", "Ga", "Ga", "La", "La", "La", "La", "La", "La", "La", "La", "La", "La", "La", "O", "O", "O", "O", "O", "O", "O", "O", "O", "O", "O", "O", "O", "O", "O", "O", "O", "O", "O", "O", "O", "O", "O", "O", "O", "O", "O", "O", "O", "O", "O", "O", "O", "O", "O", "O", "O", "O", "O", "Hf", "Hf", "Hf", "Ge", "Ge", "Ge", "Ge", "Ge", "Ge", "Ge", "Ge", "Ge", "Ge", "Sr", "Sr", "Sr", "Sr", "Sr", "Sr", "Sr", "Sr", "Sr", "Sr", "Sr", "Sr", "Sr"], "cell": [[5.478, 0.0, 0.0], [0.0, 5.478, 0.0], [-0.000296, -0.000604, 46.856069]], "positions": [[1.230182, 1.510888, 46.572635], [1.230478, 1.511492, 7.547656], [1.230478, 1.511492, 15.378746], [3.969478, 1.227508, 8.114524], [3.969478, 1.227508, 15.945614], [1.508226, 4.249888, 46.572635], [1.508522, 4.250492, 7.547656], [1.508522, 4.250492, 15.378746], [4.247522, 3.966508, 8.114524], [4.247522, 3.966508, 15.945614], [0.367617, 0.044444, 1.957772], [0.367617, 0.044444, 9.788862], [0.367617, 0.044444, 17.619952], [2.371383, 2.783444, 1.957772], [2.371383, 2.783444, 9.788862], [2.371383, 2.783444, 17.619952], [1.230478, 1.511492, 4.198979], [1.230478, 1.511492, 12.030069], [1.230478, 1.511492, 19.861159], [3.969478, 1.227508, 3.632111], [3.969478, 1.227508, 11.463201], [3.969478, 1.227508, 19.294291], [1.508522, 4.250492, 4.198979], [1.508522, 4.250492, 12.030069], [1.508522, 4.250492, 19.861159], [4.247522, 3.966508, 3.632111], [4.247522, 3.966508, 11.463201], [4.247522, 3.966508, 19.294291], [5.110383, 5.433556, 5.873317], [5.110383, 5.433556, 13.704407], [3.106617, 2.694556, 5.873317], [3.106617, 2.694556, 13.704407], [3.106617, 2.694556, 21.535497], [-0.0, -0.0, 0.0], [-0.0, -0.0, 7.83109], [-0.0, -0.0, 15.66218], [2.739, 2.739, 7.83109], [2.739, 2.739, 15.66218], [-0.0, -0.0, 3.915545], [-0.0, -0.0, 11.746635], [-0.0, -0.0, 19.577725], [2.739, 2.739, 3.915545], [2.739, 2.739, 11.746635], [2.739, 2.739, 19.577725], [2.770309, 5.362367, 1.957772], [2.770309, 5.362367, 9.788862], [2.770309, 5.362367, 17.619952], [5.446691, 2.623367, 1.957772], [5.446691, 2.623367, 9.788862], [5.446691, 2.623367, 17.619952], [2.707691, 0.115633, 5.873317], [2.707691, 0.115633, 13.704407], [0.031309, 2.854633, 5.873317], [0.031309, 2.854633, 13.704407], [0.031309, 2.854633, 21.535497], [1.290257, 1.580443, 23.482501], [1.290166, 1.580257, 31.273446], [1.290075, 1.580071, 39.064391], [3.897503, 1.290251, 23.484009], [3.897412, 1.290065, 31.274954], [3.897321, 1.289879, 39.065899], [3.897526, 1.290297, 0.000775], [1.580451, 4.187657, 23.482458], [1.58036, 4.187471, 31.273403], [1.580269, 4.187285, 39.064348], [4.187697, 3.897465, 23.483967], [4.187606, 3.897279, 31.274912], [4.187515, 3.897093, 39.065857], [4.18772, 3.897511, 0.000733], [0.000966, -0.000127, 25.535431], [0.000875, -0.000313, 33.326376], [0.000784, -0.000499, 41.117321], [2.737684, 2.738992, 25.486668], [2.737593, 2.738806, 33.277613], [2.737502, 2.73862, 41.068558], [1.401126, 1.337885, 27.379524], [1.401035, 1.337699, 35.170469], [1.400944, 1.337513, 42.961414], [4.139887, 1.401034, 27.377803], [4.139796, 1.400848, 35.168748], [4.139705, 1.400662, 42.959693], [1.337976, 4.076687, 27.37961], [1.337885, 4.076501, 35.170555], [1.337794, 4.076315, 42.9615], [4.076736, 4.139836, 27.377889], [4.076645, 4.13965, 35.168834], [4.076554, 4.139464, 42.959779], [5.476987, 3.5e-05, 21.431037], [5.476896, -0.000151, 29.221982], [5.476805, -0.000337, 37.012927], [5.476714, -0.000523, 44.803872], [2.740179, 2.73873, 29.270744], [2.740088, 2.738544, 37.061689], [2.739997, 2.738358, 44.852634], [-2.3e-05, -4.6e-05, 23.483234], [-0.000114, -0.000232, 31.274179], [-0.000205, -0.000418, 39.065124], [2.738977, 2.738954, 23.483234], [2.738886, 2.738768, 31.274179], [2.738795, 2.738582, 39.065124], [2.739, 2.739, 0.0], [-6.9e-05, -0.000139, 27.378706], [-0.00016, -0.000325, 35.169651], [-0.000251, -0.000511, 42.960596], [2.738931, 2.738861, 27.378706], [2.73884, 2.738675, 35.169651], [2.738749, 2.738489, 42.960596], [2.738914, -0.000164, 25.520248], [2.738823, -0.00035, 33.311193], [2.738732, 5.477464, 41.102138], [3.2e-05, 2.738865, 25.520269], [-5.9e-05, 2.738679, 33.311214], [-0.00015, 2.738493, 41.102159], [2.73904, 7.2e-05, 21.44622], [2.738949, -0.000114, 29.237165], [2.738858, -0.0003, 37.02811], [2.738767, -0.000486, 44.819055], [-0.00017, 2.738857, 29.237143], [5.477739, 2.738671, 37.028088], [5.477648, 2.738485, 44.819033]]}, "structure_after_relaxing_A": {"symbols": ["O", "O", "O", "O", "O", "O", "O", "O", "O", "O", "O", "O", "O", "O", "O", "O", "O", "O", "O", "O", "O", "O", "O", "O", "O", "O", "O", "O", "O", "O", "O", "O", "O", "Ga", "Ga", "Ga", "Ga", "Ga", "Ga", "Ga", "Ga", "Ga", "Ga", "Ga", "La", "La", "La", "La", "La", "La", "La", "La", "La", "La", "La", "O", "O", "O", "O", "O", "O", "O", "O", "O", "O", "O", "O", "O", "O", "O", "O", "O", "O", "O", "O", "O", "O", "O", "O", "O", "O", "O", "O", "O", "O", "O", "O", "O", "O", "O", "O", "O", "O", "O", "Hf", "Hf", "Hf", "Ge", "Ge", "Ge", "Ge", "Ge", "Ge", "Ge", "Ge", "Ge", "Ge", "Sr", "Sr", "Sr", "Sr", "Sr", "Sr", "Sr", "Sr", "Sr", "Sr", "Sr", "Sr", "Sr"], "cell": [[5.478, 0.0, 0.0], [0.0, 5.478, 0.0], [-0.000296, -0.000604, 46.856069]], "positions": [[1.506, 1.281651, 46.763635], [1.230478, 1.511492, 7.547656], [1.215342, 1.526897, 15.3765], [3.969478, 1.227508, 8.114524], [3.954033, 1.214467, 15.932334], [1.304595, 3.953166, 46.762307], [1.508522, 4.250492, 7.547656], [1.519628, 4.266186, 15.38245], [4.247522, 3.966508, 8.114524], [4.256591, 3.961013, 15.931992], [0.245288, 0.011422, 1.910838], [0.367617, 0.044444, 9.788862], [0.346546, 0.03515, 17.59252], [2.487077, 2.739407, 1.891869], [2.371383, 2.783444, 9.788862], [2.394062, 2.765236, 17.588762], [1.175513, 1.572488, 4.101846], [1.230478, 1.511492, 12.030069], [1.287127, 1.43944, 19.772857], [3.896722, 1.167683, 3.65343], [3.969478, 1.227508, 11.463201], [4.057742, 1.322955, 19.321615], [1.563941, 4.306217, 4.09954], [1.508522, 4.250492, 12.030069], [1.380099, 4.112008, 19.760672], [4.310178, 3.903436, 3.652036], [4.247522, 3.966508, 11.463201], [4.155727, 4.033714, 19.312697], [5.134395, 5.433754, 5.854466], [5.110383, 5.433556, 13.704407], [3.083474, 2.695574, 5.85991], [3.106617, 2.694556, 13.704407], [3.023576, 2.732907, 21.578783], [0.018625, -0.026046, -0.054865], [0.0, 0.0, 7.83109], [-0.005541, 0.006348, 15.650969], [2.739, 2.739, 7.83109], [2.743256, 2.74366, 15.654733], [-0.024195, 0.011739, 3.879774], [0.0, 0.0, 11.746635], [0.010561, -0.011028, 19.532952], [2.760165, 2.750102, 3.891908], [2.739, 2.739, 11.746635], [2.71727, 2.725826, 19.552576], [2.721827, 5.442523, 1.892619], [2.770309, 5.362367, 9.788862], [2.763366, 5.392338, 17.62169], [5.477533, 2.700186, 1.89388], [5.446691, 2.623367, 9.788862], [5.462469, 2.657929, 17.610455], [2.706188, 0.126613, 5.851292], [2.707691, 0.115633, 13.704407], [0.032653, 2.86671, 5.852491], [0.031309, 2.854633, 13.704407], [0.004803, 2.781893, 21.389001], [1.257059, 1.615168, 23.329282], [1.290166, 1.580257, 31.273446], [1.282417, 1.5771, 39.054785], [3.876426, 1.254861, 23.632036], [3.897412, 1.290065, 31.274954], [3.892637, 1.281329, 39.101923], [4.144308, 1.460404, 0.181381], [1.596892, 4.195322, 23.377449], [1.58036, 4.187471, 31.273403], [1.581188, 4.184303, 39.057626], [4.238918, 3.856643, 23.634986], [4.187606, 3.897279, 31.274912], [4.185169, 3.88871, 39.104787], [3.993674, 4.124292, 0.179821], [0.108384, 0.005503, 25.559652], [0.000875, -0.000313, 33.326376], [0.063671, -0.013643, 41.15737], [2.60184, 2.732075, 25.491635], [2.737593, 2.738806, 33.277613], [2.661389, 2.725107, 41.090727], [1.399146, 1.332555, 27.455411], [1.401035, 1.337699, 35.170469], [1.38875, 1.343893, 43.074862], [4.126965, 1.385303, 27.338927], [4.139796, 1.400848, 35.168748], [4.113555, 1.366437, 42.923108], [1.340034, 4.069492, 27.4494], [1.337885, 4.076501, 35.170555], [1.363797, 4.071631, 43.074326], [4.081804, 4.120606, 27.331381], [4.076645, 4.13965, 35.168834], [4.09395, 4.094263, 42.922625], [5.254758, -0.040989, 21.492471], [5.432254, -0.007423, 29.2265], [5.476805, -0.000337, 37.012927], [5.341205, -0.014952, 44.86892], [2.785466, 2.737548, 29.278746], [2.740088, 2.738544, 37.061689], [2.893713, 2.725768, 44.90604], [-0.013944, -0.002947, 23.503618], [-0.000114, -0.000232, 31.274179], [0.00255, -0.00744, 39.087437], [2.764553, 2.735157, 23.485638], [2.738886, 2.738768, 31.274179], [2.731833, 2.731326, 39.079641], [2.715644, 2.71301, -0.051364], [0.01154, -0.010652, 27.39174], [-0.00016, -0.000325, 35.169651], [-0.011352, -0.021874, 43.026396], [2.723684, 2.725065, 27.390422], [2.73884, 2.738675, 35.169651], [2.749381, 2.717145, 42.979699], [2.742513, -0.031404, 25.552574], [2.738823, -0.00035, 33.311193], [2.733717, 5.458692, 41.135512], [-0.000632, 2.716786, 25.554375], [-5.9e-05, 2.738679, 33.311214], [0.004272, 2.722477, 41.135141], [2.7239, 0.040997, 21.423372], [2.746752, -0.010074, 29.250864], [2.738858, -0.0003, 37.02811], [2.734446, -0.038611, 44.880396], [-0.012135, 2.731741, 29.250971], [5.477739, 2.738671, 37.028088], [5.485822, 2.700363, 44.87974]]}}, "run_times": ["r²SCAN relaxation of a strained layer in the DFT code, 4 runs (20 atoms): 44 to 75 s each on 16 vCPUs (AMD EPYC, Intel Xeon).", "r²SCAN bands and permittivity of a strained layer in the DFT code, 2 runs (20 atoms): 83 to 104 s each on 16 vCPUs (AMD EPYC, Intel Xeon).", "r²SCAN, HSE06, dielectric-dependent hybrid and spin–orbit levels of a strained layer in the DFT code, 2 runs (20 atoms): 124 to 270 s each on 16 vCPUs (Intel Xeon).", "r²SCAN relaxation of the superlattice (120 atoms): 324 s on 16 vCPUs (Intel Xeon)."]}